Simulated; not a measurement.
{"formula": "Li2AgBiF6", "space_group": "R3", "property": "band gap", "method": {"name": "HSE06, without phonons or spin–orbit coupling, but for the values that name the coupling", "program": "dft", "known_error": "In our tests on 56 compounds of Tl, Pb or Bi, HSE06 without spin–orbit coupling missed the measured gap by 0.5 eV on average, and was usually too wide."}, "notes": ["The change that spin–orbit coupling makes to the gap is from HSE06 made self-consistent with it.", "In our tests on 16 gaps under 4 eV, HSE06 with the coupling was 0.2 eV narrower than measured on average, and it can be 1 eV narrower in an ionic crystal.", "Coordinates of k are in the reciprocal axes of the conventional cell."], "values": {"band_gap_eV": 5.32, "gap_type": "indirect", "valence_top_at": "zone-boundary point k = (0.5, 0, 0.5)", "conduction_bottom_at": "zone-boundary point k = (0, 0, 1.5)", "least_direct_gap_eV": 5.44, "least_direct_gap_at": "zone-boundary point k = (0, 0, 1.5)", "band_gap_with_spin_orbit_eV": 4.69, "least_direct_gap_with_spin_orbit_eV": 4.81}, "structure": {"cell": {"a": 5.52, "c": 13.46}, "sites": [["Li", "3a", 0, 0, 0], ["Li", "3a", 0, 0, 0.487], ["Ag", "3a", 0, 0, 0.2332], ["Bi", "3a", 0, 0, 0.7156], ["F", "9b", -0.0012, 0.5864, 0.7493], ["F", "9b", 0.0247, 0.442, 0.2608]], "relaxed_in": "r²SCAN", "starting_structure": "a calculated one from the Alexandria database"}, "ground_state": {"method": "r²SCAN", "program": "dft", "energy_above_hull_meV_per_atom": 27, "band_gap_eV": 3.95, "band_gap_with_spin_orbit_eV": 3.35, "magnetic_order": "none"}, "run_times": {"this_property": ["HSE06 single point with band energies, 2 runs (10 atoms): 19 s (3×3×3 k-mesh, bands at 4 k-points) and 24 s (50 k-points, bands at 3 k-points) on 16 vCPUs (Intel Xeon).", "HSE06+SOC single point with band energies (10 atoms, 3×3×3 k-mesh, bands at 4 k-points): 93 s on 16 vCPUs (Intel Xeon).", "Together these used 36 vCPU-minutes."]}}